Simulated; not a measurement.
{"formula": "Fe2O(PO4)", "space_group": "C2/c", "property": "electric field gradients and quadrupole couplings", "method": {"name": "r²SCAN+U (U = 2.5 eV on Fe)", "program": "dft", "known_error": "In our tests on 74 crystals, none a known magnet or with a U, 83 quadrupole couplings lay typically 10% from the measured ones, but small ones can be far off, and in four salts with nearly degenerate d orbitals Fe's Mössbauer splittings were mostly 1.6 to 3 times too large."}, "notes": ["The gradients are for atoms at rest. Vzz is the tensor's principal value of largest size. A coupling is the size of eQVzz/h, for the isotope's tabulated quadrupole moment Q (Stone, IAEA, INDC(NDS)-0833, 2021). A site's number counts its element's sites in the structure's order.", "The gradients are those of the magnetic state, whose order, uneven filling of the orbitals or slight distortion can give a site a gradient or an asymmetry that the structure's symmetry forbids. Where it makes a site's atoms differ, the largest is given. An NQR line leaves out the hyperfine field of that order, which would split it.", "The remaining notes are on the crystal's structure and ground state.", "In our tests on oxides, the gap in r²SCAN with a U missed measured ones by 0.5 eV on average, and was about as often too wide as too narrow.", "r²SCAN+U can choose the wrong magnetic order, or give one to a crystal that really has none."], "caution": "The crystal's structure or ground state is in some doubt; see the notes after the results.", "structure": {"cell": {"a": 7.598, "b": 7.594, "c": 7.279, "beta": 121.05}, "sites": [["Fe", "4a", 0, 0, 0], ["Fe", "4c", 0.25, 0.25, 0], ["P", "4e", 0, 0.3753, 0.25], ["O", "4e", 0, 0.8872, 0.25], ["O", "8f", 0.0379, 0.2571, 0.1031], ["O", "8f", 0.1878, 0.4951, 0.3738]], "relaxed_in": "r²SCAN+U (U = 2.5 eV on Fe)", "starting_structure": "a measured one from the Crystallography Open Database"}, "values": {"sites": {"Fe1": {"Vzz_1e21_V_per_m2": -8.04, "asymmetry": 0.23}, "Fe2": {"Vzz_1e21_V_per_m2": -17.5, "asymmetry": 0.17}, "P": {"Vzz_1e21_V_per_m2": 0.93, "asymmetry": 0.02}, "O1": {"Vzz_1e21_V_per_m2": 2.52, "asymmetry": 0.04, "Vzz_axis": "at 33° to its shortest bond (to Fe)", "isotope": "17O", "quadrupole_coupling_size_MHz": 1.56, "highest_NQR_line_MHz": 0.467}, "O2": {"Vzz_1e21_V_per_m2": 9.6, "asymmetry": 0.32, "Vzz_axis": "towards a neighbouring P", "isotope": "17O", "quadrupole_coupling_size_MHz": 5.94, "highest_NQR_line_MHz": 1.75}, "O3": {"Vzz_1e21_V_per_m2": 9.82, "asymmetry": 0.35, "Vzz_axis": "towards a neighbouring P", "isotope": "17O", "quadrupole_coupling_size_MHz": 6.08, "highest_NQR_line_MHz": 1.78}}}, "ground_state": {"method": "r²SCAN+U", "program": "dft", "energy_above_hull_meV_per_atom": 2, "magnetic_order": "antiferromagnetic"}, "notes_on_the_results": {"notes": ["By Löwdin's projections, O1's p orbital along the axis of Vzz holds 1.70 electrons, and the two across it 1.77 each on average; O2's p orbital along the axis of Vzz holds 1.58 electrons, and the two across it 1.81 each on average; O3's p orbital along the axis of Vzz holds 1.58 electrons, and the two across it 1.81 each on average. These counts move charge from anions to cations, so they compare only between sites with like neighbours, and to about 0.03 electron. They can explain a change of tens of percent in a gradient, but no smaller one.", "The remaining notes are on the crystal's structure and ground state.", "The electrons with a U may settle in several states, and this is the lowest that a search found in this cell."]}, "run_times": {"this_property": ["r²SCAN+U single point with electric field gradients (16 atoms, 200 k-points, spin-polarised): 51 s on 16 vCPUs (AMD EPYC).", "r²SCAN+U single point (16 atoms, 200 k-points, spin-polarised): 28 s on 16 vCPUs (AMD EPYC).", "Together these used 21 vCPU-minutes."]}}